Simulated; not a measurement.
{"formula": "WC", "space_group": "P-6m2", "property": "a calculation that gave no result", "of": {"calculation": "a search for hops in a learned potential", "settings": {"ion": "C", "by": "interstitial"}}, "method": {"name": "a search for hops in a learned potential, for the crystal as relaxed in r²SCAN", "program": "UPET 0.3.1, and the DFT code"}, "structure": {"cell": {"a": 2.912, "c": 2.836}, "sites": [["W", "1a", 0, 0, 0], ["C", "1d", "1/3", "2/3", 0.5]], "relaxed_in": "r²SCAN", "starting_structure": "a measured one from the Crystallography Open Database"}, "ground_state": {"method": "r²SCAN", "program": "dft", "energy_above_hull_meV_per_atom": 0, "magnetic_order": "none"}, "notes_on_the_results": {"notes": ["No barrier is given for interstitial C, since the search in the learned potential failed to reach the saddle of a hop that may decide the barrier, and a second search, in PET-OMat, gave no sound path either. So DFT had no sound path to calculate. The search ran in the learned potential PET-MAD, in a supercell of 54 atoms that repeats every 8.5 Å, with the crystal's lattice held. The interstitial and its saddles were then relaxed again in a cell of 324 atoms (15.1 Å), whose energies are given. The interstitial can rest in several forms. Form A is at (0.07, 0.47, 0.50), with 4 W at 1.99 to 2.16 Å and 1 C at 1.33 Å. Form B, which is 0.17 eV higher, is at (0.33, 0.67, 0.27), with 3 W at 1.96 Å and 1 C at 1.31 Å. Form C, which is 0.45 eV higher, is at (0.67, 0.33, 0.50), with 6 W at 2.25 Å and 3 C at 1.64 Å. Energies are counted from the interstitial's lowest form. The interstitial's lowest hops are one from form A to form A, of 0.69 Å in the ab plane, with its saddle at 0.30 eV; one from form A to form B, of 0.69 Å in the ab plane, at 0.50 eV in the smaller cell; one from form A to form C, of 1.68 Å along ⟨1 −1 0⟩, at 0.72 eV; one from form A to form A, of 2.25 Å in the ab plane, at 0.75 eV; one from form B to form B, of 2.18 Å along c, at 1.55 eV. A saddle that is given only for the smaller cell couldn't be followed into the larger. Of 21 candidate hops, 6 were followed to a saddle. As the potential relaxes them, without DFT, the hops that it followed to a saddle cross the crystal in the ab plane at 0.72 eV, which is at best an upper limit. That figure doesn't count as a value. Halfway along, and roughly relaxed by the potential in the smaller cell, one hop whose saddle wasn't reached lies at 0.40 eV. The search broke down there, so that is no result. Every barrier, place, length and energy here, but the perfect crystal's, comes from structures that the learned potential relaxed and DFT didn't. Fixed settings of the search for hops, unless a run says otherwise: BFGS relaxes the defect's forms to 0.015 eV/Å or for 150 steps, whichever comes first. A band starts with 5 to 9 images between its ends, and has springs of 1 eV/Å² and the improved tangent. FIRE moves it to 0.3 eV/Å or for 25 steps, and then, with its top image climbing and looser limits for the others, to 0.04 eV/Å or for 80 steps. A band that passes a resting place is split there. A top image that hasn't settled is then moved on its own, by BFGS. A hop is given up if its ends relax to other places, if over 0.12 eV/Å is left on its top image, or if an atom jumps over 2.2 Å between images. In a larger cell BFGS relaxes each form and saddle to 0.01 eV/Å or for 110 steps, with a saddle kept from moving along its band. Any band still running 120 minutes into the search is stopped, and so is any relaxation at 180 minutes. Within one search, any second potential only recalculates the energies, with no atom moved, and its figures aren't given here."]}, "run_times": {"this_calculation": ["The learned potential PET-MAD, relaxations and nudged elastic bands for an interstitial's hops (55 atoms, at least 6 paths, minima and saddles relaxed again with 325 atoms): 35 min on 16 vCPUs (AMD EPYC).", "The learned potential PET-OMat, relaxations and nudged elastic bands for an interstitial's hops (55 atoms, at least 6 paths, minima and saddles relaxed again with 325 atoms): 5.8 min on 16 vCPUs (Intel Xeon).", "Together these used 11 vCPU-hours."]}}